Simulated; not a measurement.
{"material": "Cmcm Hf₃AlN(010) on Cmcm NbB(001)", "family": "joints between two conductors", "design": {"substrate": "NbB", "film": "Hf3AlN", "fit": 1}, "method": "One abrupt interface between two stoichiometric slabs in vacuum, at 0 K, with the film strained to the substrate. Each crystal was relaxed beforehand in r²SCAN+rVV10 in VASP. The learned potential PET-MAD ranked its faces and endings, and with D3 chose the arrangement, and but for a ferromagnet set the film's thinning and inner displacements and each slab's far face, which DFT holds as they are. r²SCAN+rVV10 in our DFT code (PAW, 480 eV, dipole correction) relaxed up to 6 Å on each side of the interface, and the same atoms of each slab alone, for up to three pairs of endings. The values are those of the pair with the highest work of separation less what its two cuts cost in the potential.", "check_against_measurements": {"summary": "The works were compared with published values for 30 pairs. The 6 pairs of solid elements, whose values rest on estimated surface energies, were 0.27 J/m² off (root mean square), but the 24 of a metal on a carbide, nitride or boride, mostly measured as liquid drops and then raised by 28% (the median by which the solid metals' calculated surface energies exceed their liquids' measured surface tensions), were 1.3 J/m² too high on average, and their differences hardly beat predicting none (1.15 against 1.26 J/m²). The work functions of 41 faces, nearly all of elements, were 0.31 eV off, and 0.11 eV too low on average. Works between other compounds, and the distance, are unchecked. About a fifth of the library was added after this comparison: most of its magnets, ordered alloys and semimetals, every crystal of over 24 atoms, and those with Pr, Nd or a noble gas.", "properties": {"work of separation": {"bar": "missed, with an error in a change of 1.18 J/m², against a bar of 0.45 and 1.44 for predicting no change", "least_change_taken_as_resolved": "1.45 J/m²"}, "contact potential": {"bar": "missed, with an error in a change of 0.41 eV, against a bar of 0.30 and 0.82 for predicting no change", "least_change_taken_as_resolved": "0.45 eV"}}}, "known_limit": "Where a line on other endings gives only their values, their warnings weren't printed. Such an ending may have a field, charge in its bands, next to no gap or rearranged atoms, as about half of those in a test of junctions did.", "warnings": ["Nothing tests whether the two crystals would react, or whether this interface could be grown. Other faces, endings or oxygen contents can give very different values."], "substrate": {"formula": "NbB", "space_group": "Cmcm", "lattice_lengths_A": [3.292, 8.725, 3.164], "face": "(001)", "cells_in_the_ending": 1, "outer_planes_before_relaxing": "NbB, NbB at 1.6 Å", "bare_work_function_eV": 3.45}, "film": {"formula": "Hf3AlN", "space_group": "Cmcm", "lattice_lengths_A": [3.295, 11.325, 8.834], "face": "(010)", "cells_in_the_ending": 1, "outer_planes_before_relaxing": "Hf₂, Hf at 1.0 Å, N₂ at 1.5 Å, Hf at 1.9 Å", "bare_work_function_eV": 4.34}, "fit": "1 cell of Hf₃AlN(010) on 2 of NbB(001), with [100] along [100], in 28.7 Å² and 62 atoms; the film is strained by −0.1% and −1.2% in the plane and +0.7% along its normal", "values": {"work_of_separation_J_per_m2": 5.23, "shortest_distance_across_A": 2.23, "contact_potential_eV": 0.89}, "standard_errors": {}, "definitions": {"work_of_separation_J_per_m2": "The energy to part the interface into two relaxed slabs, with the film still strained.", "shortest_distance_across_A": "The shortest distance between an atom of the substrate and one of the film.", "contact_potential_eV": "The film's work function less the substrate's, on the bare faces that join."}, "search": ["the learned potential PET-MAD, with D3's dispersion, relaxed 30 placings of 3 pairs of endings, and has a work of separation of 5.68 J/m² for this one", "NbB ends, before relaxing and in one cell of its face, in NbB, NbB at 1.6 Å", "Hf₃AlN ends, before relaxing and in one cell of its face, in Hf₂, Hf at 1.0 Å, N₂ at 1.5 Å, Hf at 1.9 Å"], "other_endings": ["in the same DFT with Hf₃AlN ending in Al₂, Hf₂ at 1.4 Å, Hf at 2.4 Å, N₂ at 2.9 Å, which ranks 0.33 J/m² behind: contact potential +0.56 eV and work of separation 4.90 J/m²"], "bonding": "shortest distance across 2.23 Å (Hf–B, the film's atom first); contacts within 1.17 times their covalent radii and 0.7 Å of both atoms' shortest: Hf–B 10.4 per nm² at 2.23–2.54 Å, Hf–Nb 17.4 per nm² at 3.00–3.19 Å", "structure": {"cell_A": [[3.292, 0.0, 0.0], [0.0, 8.725, 0.0], [0.0, 0.0, 43.2]], "symbols": "Nb B Nb B Nb B Nb B Nb B Nb B Nb B Nb B Nb B Nb B Nb B Nb B Nb B Nb B Nb B Nb B Al Al Hf Hf Hf N N Hf Hf Hf Al Al Hf Hf Hf N N Hf Hf Hf Al Al Hf Hf Hf N N Hf Hf Hf", "substrate_atoms": 32, "positions_from_the_learned_potential_A": [[0.0, 1.19, 7.22], [0.0, 3.95, 7.3], [1.65, 3.08, 8.72], [1.65, 0.54, 8.79], [3.29, 1.27, 10.34], [3.29, 3.86, 10.36], [1.65, 3.09, 11.94], [1.65, 0.51, 11.94], [0.0, 1.29, 13.5], [0.0, 3.85, 13.54], [1.65, 3.11, 15.13], [1.65, 0.5, 15.05], [0.0, 1.29, 16.66], [0.0, 3.84, 16.78], [1.65, 3.06, 18.34], [1.65, 0.48, 17.97], [1.65, 5.56, 7.22], [1.65, 8.32, 7.3], [0.0, 7.44, 8.72], [3.29, 4.9, 8.79], [1.65, 5.64, 10.34], [1.65, 8.22, 10.36], [0.0, 7.46, 11.94], [3.29, 4.88, 11.94], [1.65, 5.63, 13.53], [1.65, 8.22, 13.5], [0.0, 7.44, 15.07], [0.0, 4.88, 15.14], [1.65, 5.64, 16.78], [1.65, 8.18, 16.6], [0.0, 7.54, 18.29], [0.0, 4.83, 18.36], [3.29, 3.2, 35.98], [1.64, 7.57, 35.73], [1.64, 1.46, 34.42], [1.64, 4.95, 34.42], [3.29, 7.57, 33.45], [3.29, 1.04, 32.99], [3.29, 5.37, 32.99], [0.0, 3.21, 32.43], [1.64, 0.65, 31.51], [1.65, 5.76, 31.51], [1.65, 3.21, 30.16], [3.29, 7.57, 30.07], [3.29, 1.4, 28.73], [3.29, 5.02, 28.73], [1.65, 7.57, 27.77], [1.64, 1.03, 27.27], [1.65, 5.39, 27.27], [1.65, 3.21, 26.76], [3.29, 0.66, 25.8], [0.0, 5.75, 25.8], [0.0, 3.23, 24.48], [1.65, 7.56, 24.37], [1.65, 1.43, 23.06], [1.65, 4.99, 23.0], [0.0, 7.54, 22.07], [0.0, 1.06, 21.62], [3.29, 5.37, 21.55], [0.0, 3.22, 20.92], [1.64, 0.61, 20.21], [1.65, 5.76, 20.04]], "relaxed_positions_A": [[0.0, 1.19, 7.22], [0.0, 3.95, 7.3], [1.65, 3.08, 8.72], [1.65, 0.54, 8.79], [3.29, 1.27, 10.34], [3.29, 3.86, 10.36], [1.65, 3.09, 11.94], [1.65, 0.51, 11.94], [-0.0, 1.28, 13.51], [0.0, 3.85, 13.53], [1.65, 3.11, 15.13], [1.65, 0.51, 15.05], [0.0, 1.29, 16.7], [0.0, 3.84, 16.77], [1.65, 3.09, 18.34], [1.65, 0.44, 17.98], [1.65, 5.56, 7.22], [1.65, 8.32, 7.3], [0.0, 7.44, 8.72], [3.29, 4.9, 8.79], [1.65, 5.64, 10.34], [1.65, 8.22, 10.36], [0.0, 7.46, 11.94], [3.29, 4.88, 11.94], [1.65, 5.63, 13.53], [1.65, 8.23, 13.5], [0.0, 7.46, 15.07], [0.0, 4.89, 15.14], [1.65, 5.64, 16.74], [1.65, 8.17, 16.59], [0.0, 7.5, 18.21], [0.0, 4.87, 18.34], [3.29, 3.19, 35.99], [1.65, 7.56, 35.74], [1.64, 1.45, 34.43], [1.65, 4.94, 34.43], [3.29, 7.56, 33.46], [3.29, 1.03, 33.0], [3.29, 5.36, 33.0], [0.0, 3.2, 32.44], [1.64, 0.64, 31.52], [1.65, 5.75, 31.52], [1.65, 3.2, 30.17], [3.29, 7.56, 30.08], [3.29, 1.39, 28.74], [3.29, 5.01, 28.74], [1.65, 7.56, 27.78], [1.65, 1.02, 27.28], [1.65, 5.38, 27.27], [1.65, 3.2, 26.77], [3.29, 0.65, 25.81], [0.0, 5.74, 25.81], [0.0, 3.21, 24.48], [1.65, 7.56, 24.39], [1.65, 1.41, 23.06], [1.65, 4.99, 23.0], [0.0, 7.55, 22.1], [0.0, 1.06, 21.61], [3.29, 5.36, 21.56], [0.0, 3.23, 20.94], [1.65, 0.61, 20.2], [1.65, 5.78, 20.05]], "largest_force_eV_per_A": 0.018}, "run_times": ["structure search with the learned potential PET-MAD and D3 (62 atoms): 159 s on 16 vCPUs (AMD EPYC).", "r²SCAN+rVV10 relaxation of a slab in our DFT code, 5 runs (30 to 62 atoms): 22 to 146 s each on 16 vCPUs (AMD EPYC, Intel Xeon).", "r²SCAN+rVV10 single point of a slab in our DFT code, 5 runs (30 to 62 atoms): 26 to 148 s each on 16 vCPUs (AMD EPYC)."]}